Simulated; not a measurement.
{"formula": "Li3InPu3S8", "space_group": "R-3m", "property": "relaxed structure and formation energy", "method": {"name": "r²SCAN", "program": "dft", "known_error": "On compounds of Pa to Cm in our tests, with or without rVV10, it missed over 50 measured formation enthalpies by 0.07 to 0.08 eV per atom and 147 volumes by 2.2% on average."}, "notes": ["A learned potential took the relaxation's first steps, and DFT finished it. No distortion of lower symmetry was looked for, except any that an order of spins or orbitals brings, so the crystal may be unstable against one.", "The values with spin–orbit coupling rest on a further run, with no atom moved and the spins started along c. All the others leave it out. With Pa to Cm we haven't tested the coupling's effect on the formation energy against measurement, and it can differ much between functionals and between programs.", "The hull is built from a list of measured and predicted phases of these elements, in the same method. Most of those were relaxed by a learned potential and then loosely by DFT, which in a few left the potential's cell as it was.", "In our tests the cohesive energies of Th to Cm missed by up to 1 eV per atom.", "The density takes Pu's mass number as 244.", "The states at the Fermi level are averaged over about 0.1 eV.", "A label such as S1 counts that element's sites, in the structure's order.", "Our list of phases has no other structure of this formula, so none was compared.", "A partly filled 5f shell has several states in r²SCAN, and a calculation can end in one that is up to 0.1 eV per atom above the lowest, with another gap and another ranking of the magnetic orders.", "The moments on plutonium are the spins alone, without the orbital moment, which opposes the spin and is usually as large or larger. The real moments on plutonium, and their order, may be quite different, or they may vanish. With five 5f electrons plutonium's real moment is about 1 μB at most, and with six it is zero, so a larger spin here doesn't mean a larger real moment.", "Plutonium has no stable isotope, so this crystal is radioactive.", "r²SCAN can give a metal moments that are too large, or that the real one lacks, and can choose the wrong order."], "caution": "Some of these results are doubtful; see the notes after them.", "structure": {"cell": {"a": 7.905, "c": 18.396}, "sites": [["Li", "9d", 0.5, 0, 0.5], ["In", "3a", 0, 0, 0], ["Pu", "9e", 0.5, 0, 0], ["S", "6c", 0, 0, 0.2489], ["S", "18h", 0.16, 0.84, 0.0808]], "relaxed_in": "r²SCAN", "before_relaxation": {"source": "a calculated one from the Alexandria database", "space_group": "R-3m", "cell": {"a": 7.856, "c": 18.332}, "sites": [["Li", "9d", 0.5, 0, 0.5], ["In", "3a", 0, 0, 0], ["Pu", "9e", 0.5, 0, 0], ["S", "6c", 0, 0, 0.2508], ["S", "18h", 0.1623, 0.8377, 0.0816]]}}, "values": {"formation_energy_eV_per_atom": -1.655, "energy_above_hull_meV_per_atom": 44, "cohesive_energy_eV_per_atom": 4.35, "band_gap_eV": 0.0, "states_at_fermi_level_per_eV_per_atom": 0.52, "unenhanced_sommerfeld_coefficient_mJ_per_K2_per_mol_of_atoms": 1.24, "density_g_per_cm3": 5.63, "volume_Å3_per_atom": 22.12, "magnetic_order": "ferromagnetic", "kind_of_order_is_decided_in_this_method": false, "net_moment_μB_per_formula_unit": 14.0, "formation_energy_with_spin_orbit_eV_per_atom": -1.653, "band_gap_with_spin_orbit_eV": 0.0, "states_at_fermi_level_with_spin_orbit_per_eV_per_atom": 0.63, "dimensions_of_bonding": 3, "is_polar": false, "nearest_neighbours_Å": {"In–S": 2.65, "Li–S": 2.74, "Pu–S": 2.76}, "neighbours": {"Li": "6 S at 2.74 Å [LiS₆ octahedron]", "In": "6 S at 2.65 Å [InS₆ octahedron]", "Pu": "6 S at 2.76 Å [PuS₆ octahedron, angles 84 to 96°]", "S1": "3 Li at 2.74 Å and 3 Pu at 2.76 Å", "S2": "1 In at 2.65 Å, 2 Li at 2.74 Å and 2 Pu at 2.76 Å"}, "shortest_distances_of_other_pairs_Å": {"Li–In": 3.82, "Li–Pu": 3.82, "Li–Li": 3.95, "In–Pu": 3.95, "Pu–Pu": 3.95}, "lowest_mixture_of_other_formulas": [{"formula": "Pu3S5", "space_group": "Pnma", "share_of_atoms": 0.533, "formation_energy_eV_per_atom": -2.052, "structure_is_by_analogy": true}, {"formula": "LiInS2", "space_group": "Pna2_1", "share_of_atoms": 0.267, "formation_energy_eV_per_atom": -1.134, "structure_is_from": "the Materials Project"}, {"formula": "Li2S", "space_group": "Fm-3m", "share_of_atoms": 0.2, "formation_energy_eV_per_atom": -1.511, "structure_is_from": "the Materials Project"}], "energy_above_that_mixture_meV_per_atom": 44}, "notes_on_the_results": {"notes": ["Through its 6 S, Li shares edges with 4 Li, 2 In and 4 Pu, and corners with 6 Pu. Through its 6 S, In shares edges with 6 Li and 6 Pu. Through its 6 S, Pu shares edges with 4 Li, 2 In and 4 Pu, and corners with 6 Li.", "The formation energy is relative to bcc Li, tetragonal In, distorted δ-Pu (not its usual form, antiferromagnetic in r²SCAN, unlike the real metal) and orthorhombic S₈.", "The magnetic order is undecided, since the lowest states are too close to rank with confidence.", "Any gap is under 0.05 eV. Its Fermi level lies less than 0.1 eV below a gap of about 0.3 eV, with 1 hole between them for every 15 atoms. r²SCAN puts the filled 5f levels of plutonium too high and the empty ones too low, which can close a gap, and then makes its magnetic order unreliable."]}, "run_times": {"relaxation_and_ground_state": ["The learned potential PET-OMat, first guess at the structure, which DFT may not use (15 atoms): 7 s on 4 vCPUs (AMD EPYC).", "r²SCAN single point, 2 runs (15 atoms, spin-polarised): 43 s (3×3×3 k-mesh) and 78 s (98 k-points, light settings) on 4 vCPUs (Intel Xeon).", "r²SCAN single point, 12 runs (spin-polarised): from 16 s (30 atoms, 49 k-points, light settings) to 8.6 min (30 atoms, 64 k-points, light settings) on 16 vCPUs, summing to 33 min.", "r²SCAN relaxation (15 atoms, 5×5×5 k-mesh, spin-polarised, 6 steps): 1.8 min on 16 vCPUs (Intel Xeon).", "r²SCAN single point with band energies, 3 runs (15 atoms, 400 k-points, spin-polarised): from 63 s (bands at 91 k-points) to 86 s (bands at 21 k-points) on 16 vCPUs (Intel Xeon), summing to 3.5 min.", "r²SCAN single point with density of states (15 atoms, 4×4×4 k-mesh, 8×8×8 k-mesh for the density of states, spin-polarised): 38 s on 16 vCPUs (Intel Xeon).", "r²SCAN+SOC single point with density of states (15 atoms, 4×4×4 k-mesh, 8×8×8 k-mesh for the density of states): 4.7 min on 16 vCPUs (Intel Xeon).", "Together these used 12 vCPU-hours."]}}